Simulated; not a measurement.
{"formula": "Y6Ir5Cu", "space_group": "Immm", "property": "plasma frequency and Fermi velocity", "method": {"name": "r²SCAN", "program": "The DFT code and BoltzTraP2 26.3.1", "known_error": "In our tests on 28 metals, its plasma frequencies missed the measured ones by 13% in the median and were mostly too high, most of all in the magnets Fe and FeSn, at 1.7 and 2.6 times the measured."}, "notes": ["BoltzTraP2 interpolated the bands from 980 irreducible k-points. The sums over the Fermi surface are at 300 K, without spin–orbit coupling. The plasma frequency is Drude's, unscreened. All electrons are taken to have one mean free path λ, which isn't calculated. Correlations that make electrons heavier are left out."], "structure": {"cell": {"a": 4.874, "b": 6.732, "c": 14.651}, "sites": [["Y", "4g", 0, 0.248, 0], ["Y", "8l", 0, 0.2507, 0.3322], ["Ir", "2b", 0, 0.5, 0.5], ["Ir", "4i", 0, 0, 0.1664], ["Ir", "4j", 0.5, 0, 0.3346], ["Cu", "2c", 0.5, 0.5, 0]], "relaxed_in": "r²SCAN", "starting_structure": "a calculated one from the Alexandria database"}, "values": {"plasma_frequency_eV": 4.19, "rms_fermi_velocity_1e5_m_per_s": 5.7, "resistivity_times_mean_free_path_1e-16_ohm_m2": 16.8, "lowest_plasma_frequency_eV": 3.58, "highest_plasma_frequency_eV": 4.59, "resistivity_times_mean_free_path_along_best_axis_1e-16_ohm_m2": 14.3, "resistivity_times_mean_free_path_along_worst_axis_1e-16_ohm_m2": 21.8}, "ground_state": {"method": "r²SCAN", "program": "dft", "energy_above_hull_meV_per_atom": 14, "magnetic_order": "none"}, "notes_on_the_results": {"notes": ["The plasma frequency is 4.59 eV along c, 4.32 along a and 3.58 along b, with a root mean square of 4.19. On their own k-mesh, these sums have 0.41 states per eV and atom at the Fermi level.", "The resistivity times λ is 14.3 × 10⁻¹⁶ Ω m² along c, 15.9 along a and 21.8 along b, with a harmonic mean of 16.8."]}, "run_times": {"this_property": ["r²SCAN single point with band energies, 7 runs (12 atoms, 200 k-points): from 10 s (bands at 65 k-points) to 42 s (bands at 980 k-points) on 16 vCPUs (AMD EPYC), summing to 2.8 min.", "BoltzTraP2, band interpolation and Boltzmann transport, 4 runs (12 atoms, 8 bands): from 4 s (65 irreducible k-points) to 9 s (980 irreducible k-points) on 4 vCPUs (Intel Xeon), summing to 25 s.", "Together these used 47 vCPU-minutes."]}}